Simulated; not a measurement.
{"formula": "Cs2YNpO6", "space_group": "R-3m", "property": "Bader charges", "method": {"name": "r²SCAN, with Bader's analysis of the density", "program": "our DFT code", "known_error": "In our tests on over 100 crystals, our DFT code's and VASP's mean charges of an element differed by 0.01 e in the median, and by about 0.3 e at most, in perchlorates, where our DFT code's match a calculation with all the electrons."}, "notes": ["Sites are numbered by element in the order of the structure's list, and are given only where an element's atoms differ by 0.05 e or more.", "A Bader charge is not an oxidation state: in a salt it's usually smaller, and in an alloy it also counts how the atoms share the space.", "Our own script averages the atoms' charges, and gives any maximum of the density on a bond between two like atoms of a non-metal or metalloid to those atoms.", "The values leave out spin–orbit coupling.", "The remaining notes are on the crystal's structure and ground state.", "The ground state's two gaps alone don't show whether spin–orbit coupling has inverted the bands.", "Where empty 5f levels set the gap, that in r²SCAN can be far narrower than a hybrid functional's, and we haven't tested it against measurement.", "With spin–orbit coupling a gap in r²SCAN is usually too narrow, unless the bands are inverted, so it needn't be nearer the real one than the gap without."], "values": {"mean_charges_e": {"Cs": 0.86, "Y": 2.22, "Np": 2.88, "O": -1.14}, "charges_of_unlike_sites_e": {"Np1": 2.95, "Np2": 2.82}, "mean_basin_volumes_Å3": {"Cs": 32.3, "Y": 13.1, "Np": 13.2, "O": 15.8}}, "structure": {"cell": {"a": 6.431, "c": 31.105}, "sites": [["Cs", "6c", 0, 0, 0.1311], ["Cs", "6c", 0, 0, 0.2758], ["Y", "6c", 0, 0, 0.4006], ["Np", "3a", 0, 0, 0], ["Np", "3b", 0, 0, 0.5], ["O", "18h", 0.1367, 0.8633, 0.4576], ["O", "18h", 0.1512, 0.8488, 0.0365]], "relaxed_in": "r²SCAN", "starting_structure": "a calculated one from the Alexandria database"}, "ground_state": {"method": "r²SCAN", "program": "our DFT code", "energy_above_hull_meV_per_atom": 88, "magnetic_order": "none"}, "run_times": {"this_property": ["Our DFT code, r²SCAN single point with Bader charges (20 atoms, 108 k-points): 23 s on 4 vCPUs (AMD EPYC)."]}}